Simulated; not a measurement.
{"formula": "Cu5Au6Ga", "space_group": "Immm", "property": "relaxed structure and formation energy", "method": {"name": "r²SCAN", "program": "our DFT code", "known_error": "On alloys and other crystals with few anions or none in our tests, it missed measured formation enthalpies by 0.05 eV per atom and volumes by 1.5% on average. Its competing phases and elements may have used any of our builds. Put on one zero, their energies agreed within 0.13 meV per atom in nine of ten, but about one magnetic run in fifty ended in another state."}, "notes": ["A learned potential took the relaxation's first steps, and DFT finished it. No distortion of lower symmetry was looked for, except any that an order of spins or orbitals brings, so the crystal may be unstable against one.", "The values with spin–orbit coupling rest on a further run, with no atom moved. All the others leave it out. In our tests on six compounds, our DFT code and VASP differed by 0.01 eV per atom on average in the coupling's effect on the formation energy.", "The hull is built from a list of measured and predicted phases of these elements, in the same method. Most of those were relaxed by a learned potential and then loosely by DFT, which in a few left the potential's cell as it was.", "In our tests the cohesive energies of 22 transition metals missed by 0.4 eV per atom on average, and a compound carries its elements' errors in proportion.", "The states at the Fermi level are averaged over about 0.1 eV.", "A label such as Cu1 counts that element's sites, in the structure's order.", "The formation energy is relative to fcc Cu, fcc Au and α-Ga."], "values": {"formation_energy_eV_per_atom": -0.066, "energy_above_hull_meV_per_atom": 16, "cohesive_energy_eV_per_atom": 3.64, "band_gap_eV": 0.0, "states_at_fermi_level_per_eV_per_atom": 0.3, "unenhanced_sommerfeld_coefficient_mJ_per_K2_per_mol_of_atoms": 0.71, "density_g_per_cm3": 14.67, "volume_Å3_per_atom": 14.8, "magnetic_order": "none", "formation_energy_with_spin_orbit_eV_per_atom": -0.077, "band_gap_with_spin_orbit_eV": 0.0, "states_at_fermi_level_with_spin_orbit_per_eV_per_atom": 0.3, "dimensions_of_bonding": 3, "is_polar": false, "nearest_neighbours_Å": {"Cu–Au": 2.66, "Au–Ga": 2.7}, "neighbours": {"Cu1": "8 Au (4 at 2.68 and 4 at 2.69 Å) and 4 Cu at 2.95 Å [cuboctahedron]", "Cu2": "8 Au (2 at 2.66, 4 at 2.70 and 2 at 2.73 Å), 2 Cu at 2.92 Å and 2 Ga at 2.97 Å", "Cu3": "8 Au (2 at 2.68 and 6 at 2.69 Å) and 4 Cu (2 at 2.92 and 2 at 2.95 Å) [cuboctahedron]", "Au1": "6 Cu (2 at 2.68, 2 at 2.69 and 2 at 2.73 Å), 2 Ga at 2.71 Å and 4 Au at 2.95 Å", "Au2": "7 Cu at 2.66 to 2.70 Å, 1 Ga at 2.70 Å and 4 Au (2 at 2.94 and 2 at 2.95 Å)", "Ga": "8 Au (4 at 2.70 and 4 at 2.71 Å) and 4 Cu at 2.97 Å"}, "lowest_mixture_of_other_formulas": [{"formula": "CuAu", "space_group": "P4/mmm", "share_of_atoms": 0.833, "formation_energy_eV_per_atom": -0.055, "structure_is_from": "the Materials Project"}, {"formula": "AuGa", "space_group": "Pnma", "share_of_atoms": 0.167, "formation_energy_eV_per_atom": -0.219, "structure_is_from": "the Materials Project"}], "energy_above_that_mixture_meV_per_atom": 16}, "structure": {"cell": {"a": 4.166, "b": 6.821, "c": 12.503}, "sites": [["Cu", "2a", 0, 0, 0], ["Cu", "4i", 0, 0, 0.3311], ["Cu", "4j", 0.5, 0, 0.1674], ["Au", "4h", 0, 0.253, 0.5], ["Au", "8l", 0, 0.2488, 0.1673], ["Ga", "2d", 0.5, 0, 0.5]], "relaxed_in": "r²SCAN", "before_relaxation": {"source": "a calculated one from the Alexandria database", "space_group": "Immm", "cell": {"a": 4.18, "b": 7.034, "c": 12.571}, "sites": [["Cu", "2a", 0, 0, 0], ["Cu", "4i", 0, 0, 0.3314], ["Cu", "4j", 0.5, 0, 0.1672], ["Au", "4h", 0, 0.2532, 0.5], ["Au", "8l", 0, 0.248, 0.1675], ["Ga", "2d", 0.5, 0, 0.5]]}}, "notes_on_the_results": {"notes": ["Another structure of this formula, one from Alexandria in space group P2/m, lies 2 meV per atom below the crystal, which counts as a tie, and has nearly the same volume.", "No lower state came from starting with parallel spins."]}, "run_times": {"relaxation_and_ground_state": ["The learned potential PET-MAD, first guess at the structure, which DFT may not use (12 atoms): 8 s on 4 vCPUs (AMD EPYC).", "Our DFT code, r²SCAN single point, 5 runs (12 atoms): from 25 s (192 k-points, light settings) to 69 s (480 k-points) on 4 vCPUs (Intel Xeon), summing to 3.3 min.", "Our DFT code, r²SCAN relaxation (12 atoms, 243 k-points, 8 steps): 24 s on 16 vCPUs (Intel Xeon).", "Our DFT code, r²SCAN single point with band energies (12 atoms, 240 k-points, bands at 192 k-points): 23 s on 16 vCPUs (Intel Xeon).", "Our DFT code, r²SCAN single point with density of states (12 atoms, 135 k-points, 1,080-point k-mesh for the density of states): 21 s on 16 vCPUs (Intel Xeon).", "Our DFT code, r²SCAN+SOC single point with density of states (12 atoms, 135 k-points, 1,080-point k-mesh for the density of states): 56 s on 16 vCPUs (Intel Xeon).", "Together these used 47 vCPU-minutes."]}}